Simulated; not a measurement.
{"formula": "CsBa(CO3)F", "space_group": "P-6m2", "property": "refractive index and optical absorption", "method": {"name": "r²SCAN by independent particles, moved to HSE06's gap, without excitons, local fields, phonons or spin–orbit coupling", "program": "dft", "known_error": "In our tests on 54 crystals with direct gaps over 1.2 eV, it missed the refractive index measured below the gap by 3% on average, while Abbe numbers were about a quarter too high, and absorption near the edge was often only half the measured."}, "notes": ["The remaining notes are on the crystal's structure and ground state.", "The gap in r²SCAN is typically 20 to 30% too narrow, by our tests."], "values": {"refractive_index_at_long_wavelengths": 1.57, "electronic_permittivity": 2.47, "refractive_index_at_589_nm": 1.58, "refractive_index_at_589_nm_by_polarisation": {"across c": 1.61, "along c": 1.52}, "birefringence_at_long_wavelengths": 0.086, "birefringence_at_589_nm": 0.091, "abbe_number": 66, "onset_of_direct_absorption_at_1_per_μm_eV": 7.07, "onset_above_band_gap_eV": 1.17, "onset_of_direct_absorption_at_10_per_μm_eV": 8.15, "direct_absorption_at_589_nm_per_μm": 0, "efficiency_of_an_ideal_solar_cell_0.5_μm_thick_by_direct_absorption_percent": 0.0}, "structure": {"cell": {"a": 5.578, "c": 5.148}, "sites": [["Cs", "1a", 0, 0, 0], ["Ba", "1d", "1/3", "2/3", 0.5], ["C", "1f", "2/3", "1/3", 0.5], ["O", "3k", 0.8004, 0.1996, 0.5], ["F", "1c", "1/3", "2/3", 0]], "relaxed_in": "r²SCAN", "starting_structure": "a calculated one from the Open Quantum Materials Database"}, "ground_state": {"method": "r²SCAN", "program": "dft", "energy_above_hull_meV_per_atom": 6, "magnetic_order": "none"}, "notes_on_the_results": {"notes": ["Every transition is moved up by 1.15 eV, which makes the least direct gap 5.90 eV, as in HSE06. That is also its band gap.", "The transition across r²SCAN's least direct gap, at Γ, is forbidden or nearly so: its Kane energy 2|p|²/m is under 0.01 eV. The first transition at that point whose mean Kane energy is 1 eV or more lies 2.44 eV higher.", "Direct absorption that is under 1 per μm, but can still matter in a thick piece, begins at the least direct gap of 5.90 eV.", "Some polarisation reaches 1 per μm at 7.02 eV, and at 7.22 eV all of them do, a spread of 0.20 eV. By axis, it is first reached at 7.02 eV across c and 7.22 eV along c.", "Up to 13 eV, the mean ε₂, smoothed by 0.1 eV, has peaks of 4.1 at 8.7 eV and 2.1 at 10.0 eV.", "The onsets share the error of HSE06's gap. In our tests on crystals other than halides to which it gave 4 to 6 eV, HSE06 missed 14 measured band gaps by 0.4 eV on average, nearly always too narrow, and 28 edges of absorption by as much, either way."]}, "run_times": {"this_property": ["HSE06 single point with band energies (7 atoms, 4×4×4 k-mesh, bands at 2 k-points): 14 s on 16 vCPUs (Intel Xeon).", "r²SCAN single point with independent-particle optics (7 atoms, 150 k-points, 57 bands, k·p interpolation between the k-points): 21 s on 4 vCPUs (Intel Xeon).", "r²SCAN single point with independent-particle optics (7 atoms, 150 k-points, 1 k-point for the optics, 22 empty bands): 11 s on 4 vCPUs (Intel Xeon).", "Together these used 5.9 vCPU-minutes."]}}